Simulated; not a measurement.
{"material": "monolayer Sb₂Te₃ on PtTe₂", "family": "contacts to monolayer semiconductors", "design": {"channel": "Sb2Te3", "contact": "PtTe2", "face": null}, "system": "monolayer Sb₂Te₃ on PtTe₂", "channel": "Sb₂Te₃", "contact": "PtTe₂", "contact_structure": "1T", "contact_face": "(0001)", "method": "One unstrained sheet on a slab of the contact, relaxed in r²SCAN+rVV10 by our DFT code, with 0.1 eV of Gaussian smearing, from a structure that the learned potential PET-MAD had chosen and relaxed. The free sheet's HSE06 band edges, with spin–orbit shifts from r²SCAN in VASP, are placed by the electrostatic potential at the sheet's innermost atoms. The values are the cells' weighted mean.", "check_against_measurements": {"summary": "Against published spectra of 18 monolayers on clean conductors (such as those of Bruix et al.), hole barriers were 0.20 eV off (root mean square, and 0.64 at worst), and the change from one channel to another 0.13 eV off, while three monolayer transistors' electron barriers (Xing et al. and Liu et al.) were 0.16 to 0.63 eV under the calculated ones. The change from one contact to another is much less sure: in those spectra it was 0.23 eV off, no better than predicting no change (0.20), and in devices, mostly of thicker flakes that were calculated as one sheet, it was 0.34 eV off against 0.42, a gain that rests on one laboratory's series, with only 5 of 14 large calculated changes measured at half their size or more. One more measured contact gave no result, as its relaxation didn't settle. A later comparison, with one spectrum each of MoSSe, WSSe, PtTe₂, phosphorene, arsenene and PbI₂ (such as that of Sakano et al.), was worse: their hole barriers were 0.38 eV off (0.73 for phosphorene), and a change of channel 0.41 eV, against 0.73 for predicting none. Beyond those, only the dichalcogenides of Mo and W, PtSe₂, InSe and GaSe were compared. The other properties, the metallic compounds and most of the other contacts weren't.", "properties": {"electron barrier": {"bar": "missed, with an error of 0.23 eV in a change of contact in spectra, against 0.20 for predicting no change, though it met the bar in devices and, over all the spectra, for a change of channel", "least_change_taken_as_resolved": "0.45 eV"}, "hole barrier": {"bar": "missed, with an error of 0.23 eV in a change of contact in spectra, against 0.20 for predicting no change, though it met the bar in devices and, over all the spectra, for a change of channel", "least_change_taken_as_resolved": "0.45 eV"}}, "failed": {"a barrier's change between two contacts, against spectra": "an error in a change of 0.23 eV, against a bar of 0.40 and 0.20 for predicting no change, though it beat that against devices"}}, "limits": "This is an ideal, clean and static contact to an undoped sheet, unlike a metal that is evaporated straight onto one. The free sheet's edges are moved rigidly, which leaves out the contact's screening of the gap and the mixing of their states. Barriers read from transistors can be far lower. Only pure Fe, Co and Ni have spin, and no charge density wave is looked for, though a contact's free top layer can relax into one. The sheet can shift one thin slab's work function by up to about 0.3 eV.", "definitions": "The electron barrier is the sheet's conduction edge less the Fermi level, and the hole barrier the Fermi level less its valence edge. The spacing is between the two facing planes of atoms. The work of separation parts the two without letting either relax.", "free_sheet": {"structure": "quintuple layer", "lattice_A": [4.263, 4.263], "ionisation_energy_eV": 5.16, "electron_affinity_eV": 4.426}, "values": {"electron_barrier_eV": -0.071, "hole_barrier_eV": 0.805, "work_function_of_slab_underside_eV": 4.415, "vacuum_level_change_on_adding_sheet_eV": -0.045, "rigid_work_of_separation_J_per_m2": 0.281, "spacing_between_outer_planes_A": 3.411}, "cells": [{"contact_thickness": "2 layers", "contact_strains": [0.0135, 0.0135], "area_A2": 188.89, "weight": 1, "values": {"electron_barrier_eV": -0.071, "hole_barrier_eV": 0.805, "work_function_of_slab_underside_eV": 4.415, "vacuum_level_change_on_adding_sheet_eV": -0.045, "rigid_work_of_separation_J_per_m2": 0.281, "spacing_between_outer_planes_A": 3.411}, "largest_force_eV_per_A": 0.002, "structure_from_learned_potential": {"cell_A": [[0.0, 14.769, 0.0], [-12.79, -7.384, 0.0], [0.0, 0.0, 32.957]], "symbols": ["Sb", "Sb", "Te", "Te", "Te", "Sb", "Sb", "Te", "Te", "Te", "Sb", "Sb", "Te", "Te", "Te", "Sb", "Sb", "Te", "Te", "Te", "Sb", "Sb", "Te", "Te", "Te", "Sb", "Sb", "Te", "Te", "Te", "Sb", "Sb", "Te", "Te", "Te", "Sb", "Sb", "Te", "Te", "Te", "Sb", "Sb", "Te", "Te", "Te", "Sb", "Sb", "Te", "Te", "Te", "Sb", "Sb", "Te", "Te", "Te", "Sb", "Sb", "Te", "Te", "Te", "Te", "Te", "Te", "Te", "Te", "Te", "Te", "Te", "Te", "Te", "Te", "Te", "Te", "Pt", "Pt", "Pt", "Pt", "Pt", "Pt", "Pt", "Pt", "Pt", "Pt", "Pt", "Pt", "Pt", "Te", "Te", "Te", "Te", "Te", "Te", "Te", "Te", "Te", "Te", "Te", "Te", "Te", "Te", "Te", "Te", "Te", "Te", "Te", "Te", "Te", "Te", "Te", "Te", "Te", "Te", "Pt", "Pt", "Pt", "Pt", "Pt", "Pt", "Pt", "Pt", "Pt", "Pt", "Pt", "Pt", "Pt", "Te", "Te", "Te", "Te", "Te", "Te", "Te", "Te", "Te", "Te", "Te", "Te", "Te"], "positions_A": [[-18.971, 1.633, 20.23], [-18.966, 4.083, 24.234], [-16.837, 2.838, 22.276], [-18.977, 1.642, 25.957], [-18.946, 4.054, 18.52], [-14.701, 1.624, 20.239], [-14.71, 4.071, 24.232], [-12.561, 2.856, 22.206], [-14.693, 1.627, 25.943], [-14.656, 4.083, 18.556], [-16.831, 5.293, 20.275], [-16.856, 7.772, 24.236], [-14.7, 6.541, 22.232], [-16.817, 5.313, 25.941], [-16.831, 7.704, 18.568], [-18.988, 8.991, 20.238], [-19.0, 11.485, 24.23], [-16.88, 10.238, 22.239], [-18.988, 8.986, 25.931], [-18.988, 11.462, 18.525], [-12.552, 5.328, 20.273], [-12.579, 7.794, 24.239], [-10.431, 6.579, 22.242], [-12.562, 5.338, 25.932], [-12.563, 7.838, 18.601], [-14.729, 9.015, 20.302], [-14.741, 11.479, 24.237], [-12.598, 10.273, 22.226], [-14.729, 9.006, 25.936], [-14.799, 11.475, 18.56], [-16.874, 12.706, 20.255], [-16.858, 15.158, 24.235], [-14.737, 13.941, 22.249], [-16.871, 12.682, 25.95], [-16.86, 15.159, 18.522], [-8.312, 5.334, 20.234], [-8.314, 7.803, 24.235], [-6.199, 6.565, 22.287], [-8.332, 5.33, 25.944], [-8.309, 7.834, 18.533], [-10.445, 9.048, 20.282], [-10.446, 11.487, 24.229], [-8.306, 10.264, 22.26], [-10.471, 9.053, 25.942], [-10.5, 11.506, 18.526], [-12.605, 12.725, 20.237], [-12.593, 15.16, 24.229], [-10.458, 13.95, 22.181], [-12.607, 12.713, 25.93], [-12.606, 15.192, 18.491], [-8.325, 12.71, 20.218], [-8.323, 15.167, 24.226], [-6.192, 13.916, 22.216], [-8.327, 12.718, 25.932], [-8.311, 15.131, 18.475], [-10.441, 16.401, 20.197], [-10.448, 18.868, 24.232], [-8.321, 17.627, 22.201], [-10.447, 16.402, 25.923], [-10.393, 18.911, 18.504], [-2.987, 11.975, 15.128], [-1.97, 7.975, 15.183], [-0.934, 3.966, 15.124], [-0.013, -0.01, 15.082], [-5.906, 9.097, 15.171], [-4.87, 5.14, 15.158], [-3.899, 1.19, 15.107], [-8.857, 6.234, 15.163], [-7.848, 2.309, 15.214], [-6.877, -1.677, 15.19], [-11.846, 3.421, 15.187], [-10.807, -0.576, 15.231], [-9.825, -4.587, 15.154], [-5.269, 11.38, 13.803], [-4.248, 7.41, 13.807], [-3.245, 3.443, 13.766], [-2.305, -0.548, 13.74], [-8.19, 8.505, 13.799], [-7.19, 4.552, 13.826], [-6.229, 0.596, 13.829], [-11.147, 5.664, 13.788], [-10.16, 1.714, 13.881], [-9.178, -2.269, 13.85], [-1.326, 10.246, 13.813], [-0.303, 6.273, 13.834], [-12.112, -5.117, 13.758], [-3.62, 9.683, 12.466], [-2.588, 5.731, 12.462], [-1.622, 1.727, 12.41], [-0.657, 12.493, 12.439], [-6.535, 6.815, 12.468], [-5.558, 2.86, 12.47], [-4.626, -1.118, 12.451], [-9.485, 3.956, 12.499], [-8.533, 0.012, 12.527], [-7.559, -3.976, 12.478], [-12.445, 1.161, 12.512], [-11.456, -2.816, 12.479], [-10.47, 7.927, 12.44], [-2.952, 11.928, 9.698], [-1.968, 7.952, 9.698], [-0.984, 3.976, 9.698], [0.0, 0.0, 9.698], [-5.903, 9.088, 9.698], [-4.919, 5.112, 9.698], [-3.935, 1.136, 9.698], [-8.855, 6.248, 9.698], [-7.871, 2.272, 9.698], [-6.887, -1.704, 9.698], [-11.806, 3.408, 9.698], [-10.822, -0.568, 9.698], [-9.838, -4.544, 9.698], [-5.247, 11.36, 8.357], [-4.263, 7.384, 8.357], [-3.28, 3.408, 8.357], [-2.296, -0.568, 8.357], [-8.199, 8.52, 8.357], [-7.215, 4.544, 8.357], [-6.231, 0.568, 8.357], [-11.15, 5.68, 8.357], [-10.166, 1.704, 8.357], [-9.182, -2.272, 8.357], [-1.312, 10.224, 8.357], [-0.328, 6.248, 8.357], [-12.134, -5.112, 8.357], [-3.607, 9.656, 7.0], [-2.624, 5.68, 7.0], [-1.64, 1.704, 7.0], [-0.656, 12.496, 7.0], [-6.559, 6.816, 7.0], [-5.575, 2.84, 7.0], [-4.591, -1.136, 7.0], [-9.51, 3.976, 7.0], [-8.527, 0.0, 7.0], [-7.543, -3.976, 7.0], [-12.462, 1.136, 7.0], [-11.478, -2.84, 7.0], [-10.494, 7.952, 7.0]]}, "structure_after_dft": {"cell_A": [[0.0, 14.769, 0.0], [-12.79, -7.384, 0.0], [0.0, 0.0, 32.957]], "symbols": ["Sb", "Sb", "Te", "Te", "Te", "Sb", "Sb", "Te", "Te", "Te", "Sb", "Sb", "Te", "Te", "Te", "Sb", "Sb", "Te", "Te", "Te", "Sb", "Sb", "Te", "Te", "Te", "Sb", "Sb", "Te", "Te", "Te", "Sb", "Sb", "Te", "Te", "Te", "Sb", "Sb", "Te", "Te", "Te", "Sb", "Sb", "Te", "Te", "Te", "Sb", "Sb", "Te", "Te", "Te", "Sb", "Sb", "Te", "Te", "Te", "Sb", "Sb", "Te", "Te", "Te", "Te", "Te", "Te", "Te", "Te", "Te", "Te", "Te", "Te", "Te", "Te", "Te", "Te", "Pt", "Pt", "Pt", "Pt", "Pt", "Pt", "Pt", "Pt", "Pt", "Pt", "Pt", "Pt", "Pt", "Te", "Te", "Te", "Te", "Te", "Te", "Te", "Te", "Te", "Te", "Te", "Te", "Te", "Te", "Te", "Te", "Te", "Te", "Te", "Te", "Te", "Te", "Te", "Te", "Te", "Te", "Pt", "Pt", "Pt", "Pt", "Pt", "Pt", "Pt", "Pt", "Pt", "Pt", "Pt", "Pt", "Pt", "Te", "Te", "Te", "Te", "Te", "Te", "Te", "Te", "Te", "Te", "Te", "Te", "Te"], "positions_A": [[-18.974, 1.637, 20.148], [-18.961, 4.07, 24.165], [-16.834, 2.836, 22.229], [-18.974, 1.641, 25.884], [-18.953, 4.056, 18.462], [-14.692, 1.62, 20.168], [-14.721, 4.068, 24.172], [-12.566, 2.853, 22.143], [-14.69, 1.621, 25.873], [-14.662, 4.086, 18.501], [-16.835, 5.305, 20.212], [-16.851, 7.777, 24.18], [-14.701, 6.539, 22.181], [-16.816, 5.308, 25.869], [-16.835, 7.716, 18.523], [-19.002, 8.994, 20.192], [-18.992, 11.503, 24.167], [-16.88, 10.237, 22.185], [-18.993, 8.986, 25.861], [-18.992, 11.457, 18.468], [-12.558, 5.319, 20.222], [-12.573, 7.792, 24.181], [-10.433, 6.581, 22.187], [-12.556, 5.336, 25.863], [-12.57, 7.831, 18.547], [-14.727, 9.015, 20.25], [-14.74, 11.486, 24.175], [-12.595, 10.27, 22.172], [-14.729, 9.007, 25.863], [-14.792, 11.473, 18.509], [-16.874, 12.696, 20.182], [-16.864, 15.163, 24.162], [-14.74, 13.935, 22.193], [-16.875, 12.682, 25.878], [-16.864, 15.16, 18.459], [-8.326, 5.324, 20.168], [-8.302, 7.802, 24.164], [-6.2, 6.564, 22.241], [-8.332, 5.33, 25.871], [-8.31, 7.83, 18.472], [-10.452, 9.05, 20.214], [-10.435, 11.476, 24.173], [-8.305, 10.263, 22.208], [-10.465, 9.058, 25.87], [-10.498, 11.504, 18.472], [-12.592, 12.727, 20.189], [-12.604, 15.159, 24.172], [-10.456, 13.947, 22.112], [-12.605, 12.717, 25.86], [-12.606, 15.186, 18.438], [-8.327, 12.722, 20.163], [-8.315, 15.169, 24.177], [-6.188, 13.916, 22.156], [-8.324, 12.721, 25.862], [-8.315, 15.136, 18.432], [-10.445, 16.397, 20.156], [-10.448, 18.876, 24.175], [-8.327, 17.631, 22.134], [-10.446, 16.4, 25.852], [-10.407, 18.908, 18.455], [-2.985, 11.947, 15.044], [-1.98, 7.958, 15.086], [-0.958, 3.961, 15.038], [-0.015, -0.017, 15.008], [-5.91, 9.084, 15.08], [-4.892, 5.128, 15.068], [-3.919, 1.166, 15.026], [-8.858, 6.234, 15.072], [-7.859, 2.29, 15.104], [-6.884, -1.698, 15.087], [-11.838, 3.408, 15.085], [-10.818, -0.581, 15.114], [-9.83, -4.585, 15.064], [-5.267, 11.361, 13.708], [-4.261, 7.393, 13.71], [-3.267, 3.424, 13.685], [-2.309, -0.566, 13.669], [-8.195, 8.503, 13.706], [-7.204, 4.543, 13.725], [-6.238, 0.576, 13.725], [-11.15, 5.662, 13.701], [-10.167, 1.701, 13.76], [-9.184, -2.279, 13.742], [-1.326, 10.227, 13.717], [-0.319, 6.257, 13.731], [-12.124, -5.122, 13.682], [-3.621, 9.663, 12.39], [-2.609, 5.706, 12.389], [-1.636, 1.711, 12.361], [-0.662, 12.483, 12.38], [-6.549, 6.808, 12.391], [-5.574, 2.847, 12.395], [-4.622, -1.134, 12.384], [-9.499, 3.955, 12.415], [-8.538, -0.001, 12.431], [-7.559, -3.984, 12.399], [-12.456, 1.144, 12.423], [-11.469, -2.831, 12.404], [-10.482, 7.929, 12.378], [-2.952, 11.928, 9.861], [-1.968, 7.952, 9.861], [-0.984, 3.976, 9.861], [0.0, 0.0, 9.861], [-5.903, 9.088, 9.861], [-4.919, 5.112, 9.861], [-3.935, 1.136, 9.861], [-8.855, 6.248, 9.861], [-7.871, 2.272, 9.861], [-6.887, -1.704, 9.861], [-11.806, 3.408, 9.861], [-10.822, -0.568, 9.861], [-9.838, -4.544, 9.861], [-5.247, 11.36, 8.544], [-4.263, 7.384, 8.544], [-3.28, 3.408, 8.544], [-2.296, -0.568, 8.544], [-8.199, 8.52, 8.544], [-7.215, 4.544, 8.544], [-6.231, 0.568, 8.544], [-11.15, 5.68, 8.544], [-10.166, 1.704, 8.544], [-9.182, -2.272, 8.544], [-1.312, 10.224, 8.544], [-0.328, 6.248, 8.544], [-12.134, -5.112, 8.544], [-3.607, 9.656, 7.187], [-2.624, 5.68, 7.187], [-1.64, 1.704, 7.187], [-0.656, 12.496, 7.187], [-6.559, 6.816, 7.187], [-5.575, 2.84, 7.187], [-4.591, -1.136, 7.187], [-9.51, 3.976, 7.187], [-8.527, 0.0, 7.187], [-7.543, -3.976, 7.187], [-12.462, 1.136, 7.187], [-11.478, -2.84, 7.187], [-10.494, 7.952, 7.187]]}}], "run_times": ["starting structure from the learned potential PET-MAD (138 atoms): 53 s on 16 vCPUs (AMD EPYC).", "r²SCAN+rVV10 relaxation in our DFT code (138 atoms): 2,766 s on 60 vCPUs (AMD EPYC).", "r²SCAN+rVV10 single point in our DFT code (138 atoms): 386 s on 60 vCPUs (AMD EPYC).", "r²SCAN+rVV10 single points on the whole and its two parts in our DFT code (138 atoms): 370 s on 60 vCPUs (AMD EPYC)."]}